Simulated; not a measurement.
{"formula": "SrCrO4", "space_group": "P2_1/c", "property": "pair of antisites", "of": {"defect": "Cr and Sr on each other's sites", "charge": 0}, "method": {"name": "r²SCAN supercell, relaxed in a fixed cell", "program": "dft", "known_error": "It wasn't checked against measurement; in our tests larger cells changed it by up to 0.52 eV, and may change it by more where the two atoms aren't neighbours or leave their sites."}, "notes": ["Only the neutral defect was calculated, though in a crystal with a gap a charged one may cost less.", "The remaining notes are on the crystal's structure and ground state.", "In a chromate or an alkali metal's vanadate, the gap in r²SCAN can be too wide, as four were by 15 to 23% in our tests."], "values": {"energy_to_exchange_two_nearby_atoms_eV": null}, "structure": {"cell": {"a": 6.734, "b": 7.392, "c": 8.595, "beta": 126.57}, "sites": [["Sr", "4e", 0.1709, 0.1578, 0.2731], ["Cr", "4e", 0.3119, 0.6652, 0.1971], ["O", "4e", 0.1199, 0.6618, 0.6197], ["O", "4e", 0.2003, 0.5046, 0.2568], ["O", "4e", 0.33, 0.6019, 0.0238], ["O", "4e", 0.4071, 0.2202, 0.1217]], "relaxed_in": "r²SCAN", "starting_structure": "a measured one from the Crystallography Open Database"}, "ground_state": {"method": "r²SCAN", "program": "dft", "energy_above_hull_meV_per_atom": 0, "magnetic_order": "none"}, "notes_on_the_results": {"notes": ["Its energy isn't settled. Of the 16 atoms over 5.0 Å away, it moves 1 by more than the 0.5 Å that is allowed. The largest such move is O's 0.61 Å, so the supercell may be too small for it, or the crystal unstable. In a supercell of 72 atoms that repeats every 10.0 Å, the calculation gave 6.84 eV for the exchange of Cr–Sr (3.41 Å). The cell's net moment changed by 2.00 μB. A lone swap's energy in this crystal may be very different, so nothing here counts as a value. A learned potential (PET-OMat) gave DFT its first guess."]}, "run_times": {"this_property": ["The learned potential PET-OMat, relaxations of a supercell with an antisite pair (72 atoms, 3 defect positions): 2.2 min on 16 vCPUs (Intel Xeon).", "r²SCAN relaxation in a fixed cell, 3 runs (72 atoms, 8 k-points): from 48 s (7 steps) to 3.6 min (spin-polarised, 20 steps) on 16 vCPUs (AMD EPYC), summing to 5.5 min.", "r²SCAN single point, 3 runs (72 atoms, spin-polarised): from 46 s (8 k-points) to 94 s (18 k-points) on 16 vCPUs (AMD EPYC), summing to 3.1 min.", "r²SCAN single point, 2 runs (24 atoms): 12 s (24 k-points) and 24 s (54 k-points) on 4 vCPUs (AMD EPYC).", "Together these used 2.9 vCPU-hours.", "Its runs, timed or not, include those on the perfect crystal."]}}